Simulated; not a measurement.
{"formula": "C16H14N2OS2", "space_group": "C2", "property": "refractive index and optical absorption", "method": {"name": "r²SCAN+rVV10 by independent particles, moved to HSE06's gap, without excitons, local fields, phonons or spin–orbit coupling", "program": "dft", "known_error": "In our tests on three crystals of molecules or rare-gas atoms the refractive index was 6 to 9% too high, partly because their relaxed cells are denser than the measured ones."}, "notes": ["Local fields, which are strong in a molecule or a molecular ion, would lower the index most along its bonds, and can halve the birefringence, though they hardly changed a carbonate's.", "The onsets rest on HSE06's gap, which is too narrow in such crystals, and leave out excitons, which lower a real edge and so take back much of that error, or reverse it. In our two tests, that gap lay 0.3 and 0.4 eV above the measured edge of absorption.", "Coordinates of k are in the reciprocal axes of the conventional cell.", "The remaining notes are on the crystal's structure and ground state.", "In a crystal of molecules, the gap in r²SCAN+rVV10 was typically 35 to 45% narrower than by G₀W₀ in our tests."], "values": {"refractive_index_at_long_wavelengths": 1.92, "electronic_permittivity": 3.68, "refractive_index_at_589_nm": 2.14, "refractive_index_at_589_nm_by_polarisation": {"along b": 1.88, "at 7° from a": 1.92, "nearly perpendicular to the ab plane": 2.55}, "birefringence_at_long_wavelengths": 0.303, "birefringence_at_589_nm": 0.668, "abbe_number": 2.6, "onset_of_direct_absorption_at_1_per_μm_eV": 2.75, "onset_above_band_gap_eV": 0.03, "onset_of_direct_absorption_at_10_per_μm_eV": 2.77, "direct_absorption_at_589_nm_per_μm": 0, "efficiency_of_an_ideal_solar_cell_0.5_μm_thick_by_direct_absorption_percent": 6.7}, "structure": {"cell": {"a": 15.82, "b": 10.487, "c": 9.698, "beta": 107.09}, "sites": [["C", "4c", -0.0101, 0, 0.2863], ["C", "4c", 0.0331, 0.4237, 0.6988], ["C", "4c", 0.0515, 0.9189, 0.233], ["C", "4c", 0.0678, 0.7915, 0.2756], ["C", "4c", 0.1021, 0.3365, 0.7593], ["C", "4c", 0.0948, 0.9696, 0.1386], ["C", "4c", 0.1251, 0.7175, 0.226], ["C", "4c", 0.1275, 0.2591, 0.6583], ["C", "4c", 0.1385, 0.3342, 0.9075], ["C", "4c", 0.1537, 0.8975, 0.0906], ["C", "4c", 0.1695, 0.7699, 0.1342], ["C", "4c", 0.1891, 0.6014, 0.6261], ["C", "4c", 0.2099, 0.2602, -0.0107], ["C", "4c", 0.2321, 0.6906, 0.0858], ["C", "4c", 0.2273, 0.3969, 0.3776], ["C", "4c", 0.2311, 0.2554, 0.1383], ["H", "4c", 0.0616, 0.0413, 0.8039], ["H", "4c", 0.0259, 0.0791, 0.3511], ["H", "4c", 0.0343, 0.7496, 0.3474], ["H", "4c", 0.0427, 0.9458, 0.6479], ["H", "4c", 0.0819, 0.0677, 0.1032], ["H", "4c", 0.1087, 0.3984, 0.9678], ["H", "4c", 0.1365, 0.6187, 0.2582], ["H", "4c", 0.1249, 0.5793, 0.5507], ["H", "4c", 0.1869, 0.9403, 0.0187], ["H", "4c", 0.2295, 0.6517, 0.5702], ["H", "4c", 0.1801, 0.4465, 0.4203], ["H", "4c", 0.2333, 0.9651, 0.6615], ["H", "4c", 0.2229, 0.5144, 0.6741], ["H", "4c", 0.232, 0.8352, 0.5391], ["O", "4c", 0.2401, 0.5756, 0.106], ["N", "4c", 0.0228, 0.4962, 0.3507], ["N", "4c", 0.1464, 0.1981, 0.5721], ["S", "4c", 0.166, 0.6962, 0.7661], ["S", "4c", 0.1573, 0.3095, 0.2265]], "relaxed_in": "r²SCAN+rVV10", "starting_structure": "a measured one from the Crystallography Open Database"}, "ground_state": {"method": "r²SCAN+rVV10", "program": "dft", "energy_above_hull_meV_per_atom": 270, "magnetic_order": "none"}, "notes_on_the_results": {"notes": ["Every transition is moved up by 0.64 eV, which makes the least direct gap 2.75 eV, as in HSE06. The band gap in HSE06 is 2.72 eV, and without phonons nothing is absorbed between the two.", "The transition across r²SCAN+rVV10's least direct gap, at a point near k = (0.72, 0, −0.44), is weak: its Kane energy 2|p|²/m is 0.42 eV, as a mean over polarisations. The first transition at that point whose mean Kane energy is 1 eV or more lies 1.51 eV higher. But absorption is strong just above that gap, so the transition across the least direct gap doesn't describe the edge.", "Some polarisation reaches 1 per μm at 2.75 eV, and at 3.24 eV all of them do, a spread of 0.49 eV. The first polarisation lies at 28° from c and the last at 8° from c, 36° apart. In between, the strongest absorption falls back to 0.94 per μm, at 3.18 eV.", "Up to 10 eV, the mean ε₂, smoothed by 0.1 eV, has 5 peaks, of which the lowest in energy and the most prominent are 8.9 at 2.9 eV, 3.4 at 4.3 eV, 2.9 at 6.0 eV and 2.4 at 8.1 eV.", "Sunlight (AM1.5G) offers 3.8 mA/cm² above the band gap of 2.72 eV, of which a film 500 nm thick on a mirror, with no reflection at its front, absorbs 3.0. With only the radiative loss of a perfect absorber with that gap, a film's efficiency would be 6.7%.", "The remaining notes are on the crystal's structure and ground state.", "Its volume ends 7% smaller than in the measured structure from which it began. The calculation leaves out thermal and zero-point expansion."]}, "run_times": {"this_property": ["HSE06 single point with band energies (70 atoms, 18 k-points, bands at 6 k-points): 1.8 min on 32 vCPUs (Intel Xeon).", "r²SCAN+rVV10 single point with independent-particle optics (70 atoms, 24 k-points, 12-point k-mesh for the optics, 285 bands, k·p interpolation between the k-points): 1.8 min on 16 vCPUs (Intel Xeon).", "r²SCAN+rVV10 single point with independent-particle optics (70 atoms, 24 k-points, 1 k-point for the optics, 93 empty bands): 87 s on 16 vCPUs (Intel Xeon).", "Together these used 1.8 vCPU-hours."]}}